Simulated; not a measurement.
{"formula": "LiCdPSe4", "space_group": "I-4", "property": "relaxed structure and formation energy", "method": {"name": "r²SCAN+rVV10", "program": "dft"}, "notes": ["A learned potential took the relaxation's first steps, and DFT finished it. No distortion of lower symmetry was looked for, except any that an order of spins or orbitals brings, so the crystal may be unstable against one.", "The hull is built from a list of measured and predicted phases of these elements, in the same method. Most of those were relaxed by a learned potential and then loosely by DFT, which in a few left the potential's cell as it was.", "Our list of phases has no other structure of this formula, so none was compared.", "The gap in r²SCAN+rVV10 is typically 20 to 30% too narrow, by our tests."], "structure": {"cell": {"a": 6.206, "c": 9.603}, "sites": [["Li", "2a", 0, 0, 0], ["Cd", "2b", 0, 0, 0.5], ["P", "2c", 0, 0.5, 0.25], ["Se", "8g", 0.2127, 0.2708, 0.1394]], "relaxed_in": "r²SCAN+rVV10", "before_relaxation": {"source": "a calculated one from the Open Quantum Materials Database", "space_group": "I-4", "cell": {"a": 6.213, "c": 9.887}, "sites": [["Li", "2a", 0, 0, 0], ["Cd", "2b", 0, 0, 0.5], ["P", "2c", 0, 0.5, 0.25], ["Se", "8g", 0.2148, 0.2686, 0.1419]]}}, "values": {"formation_energy_eV_per_atom": -0.57, "energy_above_hull_meV_per_atom": 49, "cohesive_energy_eV_per_atom": 3.04, "band_gap_eV": 2.09, "gap_is_direct": false, "least_direct_gap_eV": 2.42, "density_g_per_cm3": 4.19, "volume_Å3_per_atom": 26.42, "magnetic_order": "none", "dimensions_of_bonding": 3, "is_polar": false, "nearest_neighbours_Å": {"P–Se": 2.21, "Li–Se": 2.52, "Cd–Se": 2.64}, "neighbours": {"Li": "4 Se at 2.52 Å [LiSe₄ tetrahedron, angles 106 to 116°]", "Cd": "4 Se at 2.64 Å [CdSe₄ tetrahedron, angles 105 to 119°]", "P": "4 Se at 2.21 Å", "Se": "1 P at 2.21 Å, 1 Li at 2.52 Å and 1 Cd at 2.64 Å"}, "lowest_mixture_of_other_formulas": [{"formula": "Li4P2Se6", "space_group": "P-3m1", "share_of_atoms": 0.429, "formation_energy_eV_per_atom": -0.858, "structure_is_by_analogy": true}, {"formula": "Cd2P2Se6", "space_group": "R-3", "share_of_atoms": 0.357, "formation_energy_eV_per_atom": -0.413, "structure_is_from": "the Materials Project"}, {"formula": "CdSe", "space_group": "P6_3mc", "share_of_atoms": 0.143, "formation_energy_eV_per_atom": -0.726, "structure_is_from": "the Materials Project"}, {"formula": "Se", "share_of_atoms": 0.071}], "energy_above_that_mixture_meV_per_atom": 49}, "notes_on_the_results": {"notes": ["Through its 4 Se, Li shares corners with 4 Cd and 4 P. Through its 4 Se, Cd shares corners with 4 Li and 4 P. Through its 4 Se, P shares corners with 4 Li and 4 Cd.", "The formation energy is relative to bcc Li, hcp Cd, black P (measured enthalpies usually start from red P or else from white P, which lies higher) and trigonal Se.", "No moments survive from a start with parallel spins.", "The band gap is indirect, from the zone-boundary point k = (0.5, 0.5, 0) to the zone-boundary point k = (0, 0, 1). The least direct gap lies at the zone-boundary point k = (0.5, 0.5, 0). Here k is in the reciprocal axes of the conventional cell."], "on_the_method": {"known_error": "On compounds with a large volume per atom in our tests, it missed measured formation enthalpies by 0.06 eV per atom and volumes by 1.7% on average. Its competing phases and elements may have used any of our builds. Put on one zero, their energies agreed within 0.13 meV per atom in nine of ten, but about one magnetic run in fifty ended in another state."}}, "run_times": {"relaxation_and_ground_state": ["The learned potential PET-MAD, first guess at the structure, which DFT may not use (7 atoms): 16 s on 4 vCPUs (AMD EPYC).", "r²SCAN+rVV10 single point, 2 runs (7 atoms): 17 s (6×6×6 k-mesh) and 19 s (4×4×4 k-mesh, spin-polarised) on 4 vCPUs (Intel Xeon).", "r²SCAN+rVV10 relaxation (7 atoms, 4×4×4 k-mesh, 5 steps): 18 s on 4 vCPUs (Intel Xeon).", "r²SCAN+rVV10 single point with band energies, 3 runs (7 atoms, 4×4×4 k-mesh): from 12 s (bands at 9 k-points) to 23 s (bands at 62 k-points) on 4 vCPUs (Intel Xeon), summing to 49 s.", "Together these used 7.9 vCPU-minutes."]}}